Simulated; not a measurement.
{"fragment": "Hf(NH2)Br4", "formula": "HfH2NBr4", "face": "HfN(100)", "about": "Part of a network of reactions for the thermal atomic layer deposition of HfN on itself. The slab was cut from the crystal at rev-vdW-DF2's lattice (a = 4.529 Å), and is 6.9 Å thick, with its lowest 50% of atoms held and Hf and N outermost. In rev-vdW-DF2 it had the lowest surface energy of 6 endings with the film's own formula, of 6 low-index faces that aren't polar, each in its smallest cell. In rev-vdW-DF2's tests of this slab with Cl, CO and an adatom, a finer k-mesh than the energies' moved an energy of adsorption by up to 0.02 eV (1.1%), a wider cell (where the site was the same) by 0.01 eV (0.6%), and more held layers by 0.07 eV (3.0%), where the percentages are of those energies' mean size. Its low work function can bring the program's warning of density in the vacuum, but 7.5 Å more vacuum moved the energies of NH₃, NH₂ and Br by at most 0.001 eV (0.1% of their binding). Vibrations are taken on a rigid slab, so by the reduced mass the stretch of a bond to one of its N, other than H's, can be a quarter or more too low.", "method": "Plane-wave PAW DFT. rev-vdW-DF2 made the structures and vibrations, from starts that learned potentials proposed, and r²SCAN+rVV10, optB88-vdW and RPBE are single points on those structures. optB88-vdW is close kin to rev-vdW-DF2, so their agreement shows little, and RPBE has no dispersion, so it binds large fragments too weakly. A star marks what is adsorbed. Each fragment is alone in its cell on a clean face, where a film that grows is crowded and rough. Energies are electronic, with no zero-point energy unless they say so. The slab is Hf40N40, with its lowest 40 atoms held, in a cell of 1.03 nm² by 25 Å, with a dipole correction. Its k-mesh is 2×2 shifted for structures and 3×3 for energies, which are extrapolated from a Gaussian smearing of 0.2 eV. Each energy had a search for lower electronic states. rev-vdW-DF2's also tested for a magnet, and the other methods have spin only where it found one. Free molecules and solids were relaxed in rev-vdW-DF2 too, in cells and meshes of their own, and each method has one cutoff for them and the slab. Atoms count as bonded within 1.22 times the sum of their covalent radii plus 0.1 Å, and hollows of different stacking aren't told apart. Wavenumbers are with the slab held still, so by the reduced mass the stretch of a bond to one of its atoms is too low, by up to about half where that atom is much the lighter.", "search": "The learned potential PET-MAD relaxed 112 starts, which were made by docking it at random sites. It then tried 96 changes to the lowest. Another learned potential relaxed 144 more starts. DFT relaxed 2 of the proposed structures.", "known_errors": ["Against 9 binding energies of H, O and small molecules on Ru, Rh and Ir, derived from measurements, the mean absolute error was 0.33 eV (29% of the mean size) in rev-vdW-DF2, 0.49 (43%) in r²SCAN+rVV10, 0.33 (29%) in optB88-vdW and 0.29 (25%) in RPBE. In rev-vdW-DF2, all of them were too strong. RPBE's error is mostly that of NH₃ and two alkanes, which it binds too weakly or not at all. In rev-vdW-DF2, 7 differences between them of over 0.2 eV (0.61 on average) were 25% off, and 100% had the right sign. So rev-vdW-DF2 missed our pass mark (0.2 eV and 25%, with differences under 50% off and 85% right in sign). Trends between faces are barely tested. No measured case had a halogen, a precursor or a large ligand, or was on Mo or a compound.", "In all 26 whole reactions that were checked against tabulated enthalpies (of metal halides, carbonyls and RuO₄), all four methods put the way from the gaseous precursor to the film too far uphill, by a mean 1.6 to 1.9 eV a molecule (47% to 57% of the mean size). Their spread doesn't show this error, and how it's shared among the steps is unknown.", "A random 75 early fragments were searched again, about three times as hard and from another seed. In rev-vdW-DF2 that found a state over 0.1 eV lower (3% of a mean formation energy) in 6 of them, by at most 0.8 eV. The larger ones among them had had about 50 to 65 starts on PET-MAD, where later ones have 112."], "first_starts_that_became_something_else_on_PET-MAD": {"Hf(NH2)Br3* + Br*": 4}, "formation_energy_eV": {"reaction": "Hf(solid) + 4 HBr(g) + NH3(g) → Hf(NH2)Br4* + 2.5 H2(g)", "rev-vdW-DF2": -11.23, "r²SCAN+rVV10": -12.42, "optB88-vdW": -11.79, "RPBE": -9.12, "range": "3.30 eV, 30% of their mean size (1.19 eV without RPBE)", "signs": "agree"}, "in_rev-vdW-DF2": {"bonded": "Hf to 4 Hf and 1 N; Br to 1 Hf (×3); N to 1 Hf", "bonds_to_the_slab_Å": {"Hf1–N(s)": [2.27], "Hf1–Hf(s)": [3.3, 3.36, 3.37, 3.39], "Br2–Hf(s)": [2.71], "Br3–Hf(s)": [2.71], "Br4–Hf(s)": [2.73], "N6–Hf(s)": [2.24]}, "own_bonds_Å": {"Hf1–Br2": 2.68, "Hf1–Br3": 2.68, "Hf1–Br4": 2.73, "Hf1–Br5": 2.59, "Hf1–N6": 2.2, "N6–H7": 1.03, "N6–H8": 1.03}, "bader_charge_e": -1.09, "bader_charges_e": {"Hf1": 2.06, "Br2": -0.64, "Br3": -0.64, "Br4": -0.66, "Br5": -0.62, "N6": -1.33, "H7": 0.36, "H8": 0.36}, "work_function_eV": {"clean": 2.87, "with_it": 4.61}, "d_band_centre_of_the_bonded_atoms_when_clean_eV": 1.44, "largest_move_of_a_slab_atom_Å": 0.17, "wavenumbers_cm-1": "42 43 45 53 67 80 87 101 130 141 143 154 161 166 177 205 407 452 482 645 723 1490 3343 3411", "poses_and_their_eV_above_it_on_the_structures_mesh": [["Hf to 4 Hf and 1 N; Br to 1 Hf (×3); N to 1 Hf", 0.0], ["Hf to 4 Hf and 1 N; Br to 1 Hf (×4)", 0.5]], "structure_Å": "Hf1 0.00 0.00 2.43; Br2 -1.21 -2.38 2.66; Br3 1.19 2.39 2.66; Br4 2.43 -1.22 2.68; Br5 -0.20 0.10 5.01; N6 -1.96 0.99 2.26; H7 -2.67 0.44 2.75; H8 -1.93 1.89 2.74; Hf(s) 1.07 2.03 -0.02; Hf(s) 2.09 -1.05 -0.02; Hf(s) -2.02 1.01 0.02; Hf(s) -0.99 -2.07 -0.02; N(s) 0.04 -0.02 0.16"}, "run_times": ["a search for a fragment's poses with the learned potential PET-MAD (88 atoms): 329 s on 16 vCPUs (AMD EPYC).", "relaxations with a learned potential, and not DFT (88 atoms): 24 s on one shared H100.", "rev-vdW-DF2 relaxation of a slab, 3 runs (80 to 88 atoms): 41 to 679 s each on 16 vCPUs (AMD EPYC, Intel Xeon).", "rev-vdW-DF2 single point on a slab, with a search for lower electronic states, 3 runs (80 to 88 atoms): 50 to 641 s each on 16 vCPUs (AMD EPYC, Intel Xeon).", "r²SCAN+rVV10 single point on a slab, with a search for lower electronic states, 2 runs (80 to 88 atoms): 185 to 670 s each on 16 vCPUs (AMD EPYC, Intel Xeon).", "optB88-vdW single point on a slab, with a search for lower electronic states, 2 runs (80 to 88 atoms): 68 to 95 s each on 16 vCPUs (AMD EPYC).", "RPBE single point on a slab, with a search for lower electronic states, 2 runs (80 to 88 atoms): 60 to 196 s each on 16 vCPUs (AMD EPYC, Intel Xeon).", "rev-vdW-DF2 force constants of an adsorbate by finite differences in the DFT code, 2 runs (88 atoms): 1,041 to 1,415 s each on 16 vCPUs (Intel Xeon)."]}